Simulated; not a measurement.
{"formula": "Ba(N3)2", "space_group": "P2_1/m", "property": "relaxed structure and ground state", "method": {"name": "LDA", "program": "dft", "in_general": "The crystal is relaxed with density functional theory in a plane-wave PAW code, using LDA, the local density approximation, with spin. DFT starts from a learned potential's guess (PET-MAD or PET-OMat) where that lies near the starting structure, and from the starting structure too where the guess goes far. A few collinear magnetic orders are tried wherever a moment survives, and the relaxation keeps the starting symmetry unless such an order lowers it. All this is at 0 K, for perfectly ordered crystals, without zero-point energy, spin–orbit coupling, a Hubbard U or long-range dispersion forces.", "caveats": ["Its PAW files were made for PBE, and in tests two programs' LDA formation energies typically differed by 0.01 eV per atom, and by 0.02 in oxides."]}, "values": {"volume_Å3_per_atom": 14.95, "density_g_per_cm3": 3.51, "formation_energy_eV_per_atom": -0.471, "band_gap_eV": 3.79, "least_direct_gap_eV": 3.79, "magnetic_order": "none"}, "structure": {"cell": {"a": 5.348, "b": 4.243, "c": 9.349, "beta": 99.42}, "sites": [["Ba", "2e", 0.1695, 0.25, 0.2155], ["N", "2e", 0.137, 0.25, 0.904], ["N", "2e", 0.3531, 0.25, 0.8938], ["N", "2e", 0.5676, 0.25, 0.886], ["N", "2e", 0.7045, 0.25, 0.327], ["N", "2e", 0.7413, 0.25, 0.454], ["N", "2e", 0.7778, 0.25, 0.5812]], "relaxed_in": "LDA", "starting_structure": "a measured one from the Crystallography Open Database", "before_relaxation": {"space_group": "P2_1/m", "cell": {"a": 5.448, "b": 4.399, "c": 9.613, "beta": 99.64}, "sites": [["Ba", "2e", 0.1712, 0.25, 0.2179], ["N", "2e", 0.1389, 0.25, 0.9044], ["N", "2e", 0.3509, 0.25, 0.8921], ["N", "2e", 0.562, 0.25, 0.8822], ["N", "2e", 0.7114, 0.25, 0.3358], ["N", "2e", 0.7412, 0.25, 0.4589], ["N", "2e", 0.7743, 0.25, 0.5831]]}}, "measured": ["Measured at an unlisted temperature: a = 5.448 Å, b = 4.399 Å, c = 9.613 Å and β = 99.64° (Reckeweg and Simon, Zeitschrift für Naturforschung B 58, 1097, 2003; COD 7222769). The relaxed volume is 7.9% smaller. In the measured cell, the relaxed fractional coordinates put every atom within 0.09 Å of its measured place."], "notes_on_the_results": {"notes": ["Relaxed Ba(N₃)₂: space group P2_1/m, 14 atoms in the primitive cell, 14.95 Å³ per atom, 3.51 g/cm³", "Neighbours: Ba has 9 N at 2.80 to 2.89 Å [1 more N at 3.31 Å]. N1 has 1 N at 1.17 Å and 3 Ba (2 at 2.80 and 1 at 2.89 Å). N2 and N5 have 2 N at 1.16 to 1.17 Å (179 to 180° apart). N3, N4 and N6 have 1 N at 1.16 to 1.17 Å and 2 Ba at 2.80 to 2.88 Å.", "Formation energy: −0.471 eV per atom, from bcc Ba (space group Im-3m) and N₂ molecules.", "Magnetism: no moments survive from a start with parallel spins.", "Band gap (LDA): 3.79 eV, direct, at Γ."]}, "run_times": {"this_calculation": ["LDA single point, 2 runs (14 atoms): 5 s (196 k-points) and 16 s (48 k-points, spin-polarised) on 4 vCPUs.", "LDA relaxation (14 atoms, 48 k-points, 9 steps): 17 s on 4 vCPUs (AMD EPYC).", "LDA single point with band energies, 2 runs (14 atoms, 48 k-points): 5 s (bands at 5 k-points) and 8 s (bands at 102 k-points) on 4 vCPUs.", "Together these used 3.4 vCPU-minutes."]}}